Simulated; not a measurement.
{"title": "2 Sb (top layer) → Sb₂(g) + a dimer vacancy, at the two atoms of one dimer (bare Sb and bare Sb) on Ge(001)-2×1, with its top layer of Sb", "sort": "desorption of a group V dimer", "process": "epitaxy on Ge from the vapour, or its doping, pretreatment or contamination", "equation": "2 Sb (top layer) → Sb₂(g) + a dimer vacancy", "surface": "Ge(001)-2×1, with its top layer of Sb: rows of dimers, eight to a cell. It is clean. The site is the two atoms of one dimer (Sb and Sb), which are bare.", "series": [{"series": "desorption of a group V dimer, as the crystal changes (reaction: 2 Sb (top layer) → Sb₂(g) + a dimer vacancy; face: (001)-2×1; cover of the other sites: none; top layers: one whole layer of the element that leaves; at the two atoms of one dimer (bare Sb and bare Sb))", "what_changes": "the crystal", "here": "Ge"}, {"series": "desorption of a group V dimer, as the reaction changes (crystal: Ge; face: (001)-2×1; cover of the other sites: none; site: the two atoms of one dimer; top layers: one whole layer of the element that leaves)", "what_changes": "the reaction", "here": "2 Sb (top layer) → Sb₂(g) + a dimer vacancy, at the two atoms of one dimer (bare Sb and bare Sb)"}, {"series": "desorption of a group V dimer, as the top layers change (reaction: 2 Sb (top layer) → Sb₂(g) + a dimer vacancy; crystal: Ge; face: (001)-2×1; cover of the other sites: none; at the two atoms of one dimer (bare Sb and bare Sb))", "what_changes": "the top layers", "here": "one whole layer of the element that leaves"}], "method": {"slab": "The slab has 7 atomic layers, and was built at the bulk's r²SCAN+rVV10 lattice constants. Its lowest two layers are held, as is the underside's ending of H. The top's reconstruction and cover were chosen, and weren't tested against others. For this record DFT relaxed all but the 64 held atoms of the slab's 144 (Ge₉₆Sb₁₆H₃₂), in a periodic cell of 16.00 by 16.00 Å at 90° (2.56 nm²) that is 25 Å high.", "dft": "Plane-wave PAW DFT in our DFT code, with a cutoff of 510 eV (around which the plane waves fade out), the single k-point (0.25, 0.25), Gaussian smearing of 0.02 eV and a dipole correction. Each gas is one molecule in a box, at the same cutoff. Structures were converged on r²SCAN+rVV10's own forces, to 0.03 eV/Å unless a doubt says otherwise, by our optimiser, in which a learned potential only chooses the next point. Each energy is then a single point with a search for lower electronic states, magnetic ones included. The values in HSE06-D3(BJ), rev-vdW-DF2 and RPBE are such single points on r²SCAN+rVV10's structures, and not those methods' own minima or saddles. RPBE has no dispersion term, so can put a state that dispersion binds, as it does a large adsorbed molecule, far too high.", "search": "Paths were searched with the potential PET-MAD (PET-MAD-S 1.6, learned from r²SCAN without spin), with D3(BJ) added. From 1 choice of reacting atoms it relaxed 80 poses with the bonds half made, tried to climb from 1 of them to saddles, and drove the bonds from 10 other starts, and found 7 paths, repeats included. One of the lowest paths was then tried in DFT. A lower path, or another reaction altogether, may exist.", "zero_point_terms": "They are harmonic, from the vibrations of 16 atoms at and around the reacting bonds, with all the others held. Each is for r²SCAN+rVV10's own states, and needn't suit a method whose value is between others."}, "known_errors": ["This sort of step hasn't been checked against measurements. Where 17 of our saddles' energies from the gas were set against experiments, mostly for small molecules on silicon and metals, r²SCAN+rVV10 was off by 0.38 eV on average (70% of their mean size), and too low in 16. On the same structures the error was 0.30 eV (55%) in rev-vdW-DF2, 0.28 eV (51%) in RPBE.", "In 94 random steps of this kind, a second search with two to four times the tries found a path more than 0.1 eV lower, or one with no barrier, in 6, where barriers averaged 1.0 eV. Six slower ones hadn't ended, and neither search can find a mechanism that wasn't among its routes.", "On our structures, mostly of non-metals, VASP's single points repeated 133 of r²SCAN+rVV10's barriers to 0.008 eV on average (1% of their mean size), and 159 reaction energies to 0.012 eV (1%). A finer k-mesh moved such values by under 0.01 eV on average (under 1%), and by 0.17 eV at most.", "Energies are electronic ones, extrapolated to no smearing, with no zero-point, thermal or entropy terms and no spin–orbit coupling. They hold for this slab and coverage, and the slab's size wasn't varied for this case."], "doubts": ["The two atoms are the first to leave a perfect layer, and leave a vacancy in it. So these values needn't be those that are measured as a whole layer desorbs."], "reacting_bonds": {"site_and_mechanism": "the two atoms leave together", "bonds_to_break": ["Sb11–Ge23", "Sb11–Ge27", "Sb12–Ge28", "Sb12–Ge24"]}, "outcome": "No saddle was found. The atoms were dragged into the product's bonding, and fell out of it when they were let go. So as far as it was followed, the step needs only the rise to the products apart. The rest of the way to the gas wasn't calculated.", "values": [{"quantity": "rise with no saddle", "definition": "The energy of the products apart less that of the surface before the step. r²SCAN+rVV10 found no saddle on the way. The other methods didn't test for one.", "eV": {"r²SCAN+rVV10": 5.18, "HSE06-D3(BJ)": 5.92, "rev-vdW-DF2": 4.23, "RPBE": 3.15}, "agreement": "The slab's 3 methods with dispersion span 1.69 eV, or 33% of r²SCAN+rVV10's value.", "zero_point_term_to_add_eV": {"r²SCAN+rVV10": -0.06}}, {"quantity": "reaction energy", "definition": "The energy of the products apart less that of the surface before the step. It's negative where the step releases energy. The surface after is the lowest of 3 relaxed forms.", "eV": {"r²SCAN+rVV10": 5.18, "HSE06-D3(BJ)": 5.92, "rev-vdW-DF2": 4.23, "RPBE": 3.15}, "agreement": "The slab's 3 methods with dispersion agree on the sign, and span 1.69 eV, or 33% of r²SCAN+rVV10's value. RPBE, without dispersion, has the same sign as r²SCAN+rVV10.", "zero_point_term_to_add_eV": {"r²SCAN+rVV10": -0.06}}], "states": {"about": "All of these are r²SCAN+rVV10's, unless a key names another method. An atom's number is its place in the cell, and a bonded neighbour is any atom within about 1.3 times the sum of the covalent radii, which at a saddle can be a mere contact. Energies count from the surface before the step, with any arriving gas far away. Bader's charges are left out where their basins were doubtful, and on a slab with covalent bonds between like atoms, where their signs can mislead. Löwdin's are on another scale, and are too positive by the electrons that their orbitals miss, as their mean shows. A slab's gap and edges are those of the whole thin slab at its k-points, surface states and underside included, so they aren't the material's own. Those points omit Γ, so they can overstate even the slab's gap, and serve only to compare states. Where a molecule has no bound empty level, its LUMO is a state of its box. The dipole is the whole cell's, and is positive where its positive end is on top.", "in_order": [{"state": "the surface before the step", "is": "a minimum", "energy_eV": 0.0, "lengths_Å": {"Sb11–Ge23": 2.65, "Sb11–Ge27": 2.65, "Sb12–Ge28": 2.65, "Sb12–Ge24": 2.65}, "bonded_neighbours_Å": {"Sb11": "Ge23 2.65, Ge27 2.65, Sb12 2.94", "Sb12": "Ge24 2.65, Ge28 2.65, Sb11 2.94", "Ge23": "Ge39 2.42, Ge38 2.48, Sb11 2.65, Sb7 2.65", "Ge24": "Ge39 2.42, Ge40 2.48, Sb12 2.65, Sb8 2.65", "Ge27": "Ge43 2.42, Ge42 2.48, Sb15 2.65, Sb11 2.65", "Ge28": "Ge43 2.42, Ge44 2.48, Sb16 2.65, Sb12 2.65"}, "loewdin_charges_e": {"Sb11": 0.11, "Sb12": 0.11, "Ge23": -0.05, "Ge24": -0.05, "Ge27": -0.05, "Ge28": -0.05, "mean of all atoms": 0.03}, "gap_eV": {"r²SCAN+rVV10": 1.54, "HSE06-D3(BJ)": 1.9}, "band_edges_from_the_vacuum_eV": {"r²SCAN+rVV10": {"highest_filled": -5.45, "lowest_empty": -3.91}, "HSE06-D3(BJ)": {"highest_filled": -5.6, "lowest_empty": -3.7}}, "dipole_e_Å": -0.34}, {"state": "the path's start", "is": "a minimum", "energy_eV": 0.0, "lengths_Å": {"Sb11–Ge23": 2.65, "Sb11–Ge27": 2.65, "Sb12–Ge28": 2.65, "Sb12–Ge24": 2.65}}, {"state": "the path's end", "is": "no minimum, but the point to which the atoms were dragged", "energy_eV": 4.48, "lengths_Å": {"Sb11–Ge23": 4.12, "Sb11–Ge27": 4.1, "Sb12–Ge28": 4.17, "Sb12–Ge24": 4.15}, "other_bonds_since_the_reactants": "Ge23–Ge27 and Ge24–Ge28 formed"}, {"state": "the surface after the step", "is": "a minimum", "bonded_neighbours_Å": {"Ge23": "Ge39 2.45, Ge38 2.49, Ge27 2.91, Sb7 2.78", "Ge24": "Ge39 2.45, Ge40 2.49, Ge28 2.91, Sb8 2.78", "Ge27": "Ge43 2.45, Ge42 2.49, Ge23 2.91, Sb15 2.78", "Ge28": "Ge43 2.45, Ge44 2.49, Ge24 2.91, Sb16 2.78"}, "loewdin_charges_e": {"Ge23": -0.01, "Ge24": -0.01, "Ge27": -0.02, "Ge28": -0.01, "mean of all atoms": 0.03}, "gap_eV": {"r²SCAN+rVV10": 0.82, "HSE06-D3(BJ)": 1.13}, "band_edges_from_the_vacuum_eV": {"r²SCAN+rVV10": {"highest_filled": -5.29, "lowest_empty": -4.48}, "HSE06-D3(BJ)": {"highest_filled": -5.45, "lowest_empty": -4.32}}, "dipole_e_Å": -0.29, "other_bonds_since_the_reactants": "Ge23–Ge27 and Ge24–Ge28 formed"}, {"state": "the leaving gas", "is": "a molecule of Sb₂", "bonded_neighbours_Å": {"Sb11": "Sb12 2.48", "Sb12": "Sb11 2.48"}, "loewdin_charges_e": {"Sb11": 0.05, "Sb12": 0.05, "mean of all atoms": 0.05}, "homo_lumo_gap_eV": {"r²SCAN+rVV10": 2.58, "HSE06-D3(BJ)": 3.0}}]}, "structures": {"about": "Positions in Å of the reacting groups and the atoms that hold them, with the vacuum along +z. The slab is periodic in its plane, so two bonded atoms may be printed a cell apart. The minima and saddles are r²SCAN+rVV10's.", "the path's start": "Sb7 8.53 4.00 15.74; Sb8 11.47 4.00 15.74; Sb11 8.53 8.00 15.74; Sb12 11.47 8.00 15.74; Sb15 8.53 12.00 15.74; Sb16 11.47 12.00 15.74; Ge23 8.13 6.00 14.05; Ge24 11.87 6.00 14.05; Ge27 8.13 10.00 14.05; Ge28 11.87 10.00 14.05; Ge38 6.00 6.00 12.77; Ge39 10.00 6.00 12.52; Ge40 14.00 6.00 12.77; Ge42 6.00 10.00 12.77; Ge43 10.00 10.00 12.52; Ge44 14.00 10.00 12.77", "the surface after the step": "Sb7 8.55 4.40 15.71; Sb8 11.45 4.40 15.71; Sb15 8.55 11.60 15.70; Sb16 11.45 11.60 15.71; Ge23 8.09 6.54 14.00; Ge24 11.91 6.55 14.00; Ge27 8.09 9.45 14.00; Ge28 11.91 9.45 14.00; Ge38 6.00 6.06 12.74; Ge39 10.00 6.16 12.51; Ge40 14.00 6.06 12.74; Ge42 6.00 9.94 12.74; Ge43 10.00 9.84 12.51; Ge44 14.00 9.94 12.74"}, "run_times": ["relaxations with the learned potential PET-MAD and D3(BJ) (144 atoms): 77 s on 8 vCPUs (AMD EPYC).", "r²SCAN+rVV10 relaxation in our DFT code, with the learned potential PET-MAD choosing the steps, 5 runs (142 to 144 atoms): 126 to 626 s each on 16 vCPUs (AMD EPYC).", "r²SCAN+rVV10 single point in our DFT code, with a search for lower electronic states, 8 runs (142 to 144 atoms): 251 to 1,569 s each on 16 vCPUs (AMD EPYC, Intel Xeon).", "search for the step's paths with the learned potential PET-MAD and D3(BJ) (144 atoms): 1,176 s on 16 vCPUs (Intel Xeon).", "r²SCAN+rVV10 search for saddles and their ends in our DFT code, with the learned potential PET-MAD choosing the steps (144 atoms): 9,230 s on 16 vCPUs (AMD EPYC).", "r²SCAN+rVV10 relaxation of a molecule in our DFT code, with the learned potential PET-MAD choosing the steps (2 atoms): 22 s on 8 vCPUs (Intel Xeon).", "r²SCAN+rVV10 single point of a molecule in our DFT code, with a search for lower electronic states (2 atoms): 53 s on 8 vCPUs (AMD EPYC).", "rev-vdW-DF2 single point of a molecule in our DFT code, with a search for lower electronic states (2 atoms): 22 s on 8 vCPUs (AMD EPYC).", "RPBE single point of a molecule in our DFT code, with a search for lower electronic states (2 atoms): 14 s on 8 vCPUs (AMD EPYC).", "HSE06-D3(BJ) single point of a molecule in our DFT code, with a search for lower electronic states (2 atoms): 24 s on 8 vCPUs (AMD EPYC).", "rev-vdW-DF2 single point in our DFT code, with a search for lower electronic states, 2 runs (142 to 144 atoms): 180 to 224 s each on 16 vCPUs (AMD EPYC, Intel Xeon).", "RPBE single point in our DFT code, with a search for lower electronic states, 2 runs (142 to 144 atoms): 181 to 187 s each on 16 vCPUs (AMD EPYC).", "HSE06-D3(BJ) single point in our DFT code, with a search for lower electronic states, 2 runs (142 to 144 atoms): 40 to 41 s each on one H200.", "r²SCAN+rVV10 force constants by finite differences in our DFT code, 2 runs (142 to 144 atoms): 2,965 to 3,644 s each on 16 vCPUs (AMD EPYC, Intel Xeon).", "r²SCAN+rVV10 force constants by finite differences in our DFT code (2 atoms): 66 s on 8 vCPUs (Intel Xeon)."]}